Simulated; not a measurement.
{"formula": "Rb3Mg2USe6", "space_group": "C2/m", "property": "band gap", "method": {"name": "HSE06, without phonons or spin–orbit coupling", "program": "dft", "known_error": "We have no test on such magnets, and in our tests on four magnetic dioxides of actinides HSE06 missed the measured gap by 0.3 eV on average."}, "notes": ["Whether the gap is direct is judged in the zone of the magnetic cell, which is twice as large as the crystal's primitive cell and folds its bands.", "Spin–orbit coupling, which is left out, splits a partly filled f shell, and may change this gap markedly.", "The remaining notes are on the crystal's structure and ground state.", "A partly filled 5f shell has several states in r²SCAN, and a calculation can end in one that is up to 0.1 eV per atom above the lowest, with another gap and another ranking of the magnetic orders.", "The ground state's moments on uranium are the spins alone, without the orbital moments that spin–orbit coupling brings. The real moments on uranium, and their order, may be quite different, or they may vanish.", "r²SCAN puts the filled 5f levels of uranium too high and the empty ones too low, so the real gap may be much wider than r²SCAN's.", "r²SCAN+rVV10 can choose the wrong magnetic order, or give one to a crystal that really has none."], "caution": "The crystal's structure or ground state is in some doubt; see the notes after the results.", "values": {"band_gap_eV": 2.27, "gap_type": "indirect", "least_direct_gap_eV": 2.32, "band_gap_with_spin_orbit_eV": null}, "structure": {"cell": {"a": 7.037, "b": 12.195, "c": 8.222, "beta": 106.53}, "sites": [["Rb", "2a", 0, 0, 0], ["Rb", "4g", 0, 0.3306, 0], ["Mg", "4h", 0, 0.1664, 0.5], ["U", "2d", 0, 0.5, 0.5], ["Se", "4i", 0.2328, 0, 0.6913], ["Se", "8j", 0.2291, 0.3344, 0.69]], "relaxed_in": "r²SCAN+rVV10", "starting_structure": "a calculated one from the Alexandria database"}, "ground_state": {"method": "r²SCAN+rVV10", "program": "dft", "energy_above_hull_meV_per_atom": 0, "band_gap_eV": 1.47, "band_gap_with_spin_orbit_eV": 1.26, "magnetic_order": "antiferromagnetic"}, "notes_on_the_results": {"notes": ["HSE06 with spin–orbit coupling isn't set up here for magnets. The change that the coupling makes in r²SCAN+rVV10 would leave a gap of 2.05 eV, but what it does to this partly filled shell there needn't hold in HSE06.", "The remaining notes are on the crystal's structure and ground state.", "The ground state's band edges weren't searched for again with spin–orbit coupling, so its gap with that may be too wide."]}, "run_times": {"this_property": ["HSE06 single point with band energies, 2 runs (24 atoms, 12 k-points, bands at 8 k-points, spin-polarised): 13 to 14 min each on 32 vCPUs (Intel Xeon).", "PBEsol+U single point, 2 runs (24 atoms, 4 k-points, spin-polarised): 33 to 81 s each on 4 vCPUs (Intel Xeon).", "PBEsol+U search for the lowest filling of the orbitals (24 atoms, 4 k-points, spin-polarised, light settings): 6.1 min on 4 vCPUs (Intel Xeon).", "Together these used 15 vCPU-hours."]}}